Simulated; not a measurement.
{"formula": "CdSiN2", "space_group": "Pna2_1", "property": "dielectric response", "method": {"name": "r²SCAN perturbation theory, at 0 K", "program": "dft", "known_error": "In our tests against measurements, in r²SCAN, electronic permittivities of main-group and closed-shell compounds were typically 4% too high (65 crystals), and static ones under 20 were 4% off (85, mostly measured at room temperature)."}, "notes": ["The indices and the reflectance, at normal incidence, hold well below the gap and above the vibrations, and the polarisability is by Clausius and Mossotti's relation. A single permittivity is a mean over directions, and the single index and the reflectance follow from the mean electronic permittivity. The principal indices are listed lowest first, and the birefringence is their spread.", "Tensors have x along a and y in the plane of a and b, and a Born tensor is that of the atom at its site's listed position, with a row for each direction of the field. An element's sites are numbered in the structure's order.", "The listed frequencies are harmonic, at Γ and transverse, with each degenerate set given once. Stability away from Γ wasn't calculated.", "The static permittivity is for a cell that keeps its shape, so it leaves out any part from a piezoelectric strain.", "The remaining notes are on the crystal's structure and ground state.", "The gap in r²SCAN is typically 20 to 30% too narrow, by our tests."], "caution": "Some of these results are doubtful; see the notes after them.", "values": {"static_permittivity": 10.7, "electronic_permittivity": 5.25, "ionic_permittivity": 5.46, "refractive_index": 2.29, "principal_refractive_indices": [2.242, 2.308, 2.326], "birefringence": 0.084, "reflectance_below_the_gap": 0.154, "electronic_polarisability_Å3_per_formula_unit": 6.64, "static_permittivity_tensor": [[10.6, 0, 0], [0, 10.3, 0], [0, 0, 11.2]], "electronic_permittivity_tensor": [[5.03, 0, 0], [0, 5.41, 0], [0, 0, 5.32]], "born_charges_e": [{"site": "Cd", "mean": 2.22, "tensor": [[2.09, -0.05, -0.05], [0.05, 2.26, -0.06], [0.01, 0.06, 2.32]]}, {"site": "Si", "mean": 3.27, "tensor": [[3.28, 0.19, 0.09], [-0.16, 3.24, 0.28], [-0.1, -0.2, 3.3]]}, {"site": "N1", "mean": -2.76, "tensor": [[-2.26, -0.2, 0.14], [-0.22, -2.76, 0.48], [0.12, 0.48, -3.25]]}, {"site": "N2", "mean": -2.74, "tensor": [[-3.11, 0.45, -0.08], [0.45, -2.74, -0.21], [-0.11, -0.13, -2.37]]}], "infrared_active_frequencies_cm-1": [94, 110, 126, 129, 132, 138, 200, 214, 236, 290, 354, 387, 408, 419, 452, 463, 475, 512, 521, 540, 573, 576, 628, 654, 660, 680, 727, 874, 881, 883, 927, 938, 968], "permittivity_that_each_adds": [0.0, 0.01, 0.01, 0.02, 0.0, 0.0, 0.74, 0.85, 0.63, 0.0, 0.02, 0.04, 0.0, 0.02, 0.04, 0.17, 0.08, 0.35, 0.09, 0.48, 0.0, 0.03, 0.11, 0.03, 0.4, 0.49, 0.0, 0.0, 0.31, 0.23, 0.27, 0.03, 0.03], "other_optical_frequencies_cm-1": [103, 112, 136, 293, 361, 380, 513, 546, 579, 708, 917, 935], "highest_polar_longitudinal_frequency_cm-1": 1018}, "structure": {"cell": {"a": 5.379, "b": 6.714, "c": 5.25}, "sites": [["Cd", "4a", 0.0756, 0.1241, 0], ["Si", "4a", 0.0628, 0.6248, 0.0036], ["N", "4a", 0.0375, 0.5801, 0.3303], ["N", "4a", 0.1244, 0.1696, 0.4274]], "relaxed_in": "r²SCAN", "starting_structure": "a calculated one from the Alexandria database"}, "ground_state": {"method": "r²SCAN", "program": "dft", "energy_above_hull_meV_per_atom": 17, "magnetic_order": "none"}, "notes_on_the_results": {"notes": ["The k-mesh may be coarse for the vibrations. It wasn't refined further, since a small error in their forces would change the static permittivity by under 4%.", "Of the 5.46 that the ions add to the mean permittivity, 0.85 comes from the vibration at 214 cm⁻¹ (kinetic energy 37% Si, 33% Cd and 30% N), 0.74 from that at 200 cm⁻¹ (38% Si, 33% Cd and 29% N) and 0.63 from that at 236 cm⁻¹ (38% Si, 33% Cd and 29% N). The polar vibrations' mean frequency, weighted by what each adds and taken over inverse squares, is 309 cm⁻¹.", "The lowest optical vibration's kinetic energy is 96% Cd, and the highest one's 85% N and 15% Si.", "The remaining notes are on the crystal's structure and ground state.", "Learned potentials relaxed some other structures of this formula and put them higher, and DFT didn't calculate them, so one may still be lower."]}, "run_times": {"this_property": ["r²SCAN DFPT Γ-point phonons, permittivity and Born charges with their ground state (16 atoms, 72 k-points, further k-points of its own for the field's response): 54 s on 16 vCPUs (Intel Xeon)."]}}